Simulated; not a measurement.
{"formula": "YBO3", "space_group": "Pnma", "property": "Bader charges", "method": {"name": "r²SCAN, with Bader's analysis of the density", "program": "our DFT code", "known_error": "In our tests on over 100 crystals, our DFT code's and VASP's mean charges of an element differed by 0.01 e in the median, and by about 0.3 e at most, in perchlorates, where our DFT code's match a calculation with all the electrons."}, "notes": ["A Bader charge is not an oxidation state: in a salt it's usually smaller, and in an alloy it also counts how the atoms share the space.", "Our own script averages the atoms' charges, and gives any maximum of the density on a bond between two like atoms of a non-metal or metalloid to those atoms.", "The remaining notes are on the crystal's structure and ground state.", "The gap in r²SCAN is typically 20 to 30% too narrow, by our tests."], "structure": {"cell": {"a": 6.447, "b": 8.387, "c": 4.44}, "sites": [["Y", "4a", 0, 0, 0], ["B", "4c", 0.1322, 0.25, 0.4711], ["O", "4c", 0.0322, 0.25, 0.1991], ["O", "8d", 0.1806, 0.1059, 0.6046]], "relaxed_in": "r²SCAN", "starting_structure": "a calculated one from the Materials Project"}, "values": {"mean_charges_e": {"Y": 2.33, "B": 2.42, "O": -1.58}, "mean_basin_volumes_Å3": {"Y": 12.5, "B": 1.5, "O": 15.3}}, "ground_state": {"method": "r²SCAN", "program": "our DFT code", "energy_above_hull_meV_per_atom": 44, "magnetic_order": "none"}, "notes_on_the_results": {"notes": ["The remaining notes are on the crystal's structure and ground state.", "The crystal lies 44 meV per atom above another structure of this formula, one from the Materials Project in space group Cmcm."]}, "run_times": {"this_property": ["Our DFT code, r²SCAN single point with Bader charges (20 atoms, 144 k-points): 40 s on 4 vCPUs (Intel Xeon)."]}}